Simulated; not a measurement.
{"formula": "Ba3Pd6Sb2As", "space_group": "P-3m1", "property": "relaxed structure and formation energy", "method": {"name": "r²SCAN+rVV10", "program": "dft"}, "notes": ["A learned potential took the relaxation's first steps, and DFT finished it. No distortion of lower symmetry was looked for, except any that an order of spins or orbitals brings, so the crystal may be unstable against one.", "The values with spin–orbit coupling rest on a further run, with no atom moved. All the others leave it out.", "The hull is built from a list of measured and predicted phases of these elements, in the same method. Most of those were relaxed by a learned potential and then loosely by DFT, which in a few left the potential's cell as it was.", "In our tests the cohesive energies of 22 transition metals missed by 0.4 eV per atom on average, and a compound carries its elements' errors in proportion.", "The states at the Fermi level are averaged over about 0.1 eV.", "A label such as Ba1 counts that element's sites, in the structure's order.", "Our list of phases has no other structure of this formula, so none was compared."], "values": {"formation_energy_eV_per_atom": -0.772, "energy_above_hull_meV_per_atom": 79, "cohesive_energy_eV_per_atom": 4.27, "band_gap_eV": 0.0, "states_at_fermi_level_per_eV_per_atom": 0.51, "unenhanced_sommerfeld_coefficient_mJ_per_K2_per_mol_of_atoms": 1.21, "density_g_per_cm3": 7.37, "volume_Å3_per_atom": 25.69, "magnetic_order": "none", "formation_energy_with_spin_orbit_eV_per_atom": -0.769, "band_gap_with_spin_orbit_eV": 0.0, "states_at_fermi_level_with_spin_orbit_per_eV_per_atom": 0.49, "dimensions_of_bonding": 3, "is_polar": false, "nearest_neighbours_Å": {"Pd–As": 2.39, "Pd–Sb": 2.63, "Ba–Pd": 3.27}, "neighbours": {"Ba1": "6 Pd at 3.79 Å, 6 Sb at 3.92 Å and 6 Ba at 4.46 Å", "Ba2": "9 Pd (3 at 3.27 and 6 at 3.36 Å), 1 Sb at 3.43 Å and 3 Ba at 4.46 Å [3 more Sb at 4.00 Å]", "Pd": "1 As at 2.39 Å, 1 Sb at 2.63 Å, 4 Pd (2 at 2.81 and 2 at 3.00 Å) and 4 Ba (1 at 3.27, 2 at 3.36 and 1 at 3.79 Å) [2 more Pd at 3.72 Å]", "Sb": "3 Pd at 2.63 Å and 7 Ba (1 at 3.43, 3 at 3.92 and 3 at 4.00 Å)", "As": "6 Pd at 2.39 Å [AsPd₆ octahedron, angles 78 to 102°]"}, "lowest_mixture_of_other_formulas": [{"formula": "BaPd3As", "space_group": "I4_1md", "share_of_atoms": 0.417, "formation_energy_eV_per_atom": -0.761, "structure_is_by_analogy": true}, {"formula": "BaPdSb", "space_group": "P-6m2", "share_of_atoms": 0.375, "formation_energy_eV_per_atom": -1.019, "structure_is_by_analogy": true}, {"formula": "BaPd3Sb", "space_group": "I4_1md", "share_of_atoms": 0.208, "formation_energy_eV_per_atom": -0.727, "structure_is_by_analogy": true}], "energy_above_that_mixture_meV_per_atom": 79}, "structure": {"cell": {"a": 6.532, "c": 8.345}, "sites": [["Ba", "1a", 0, 0, 0], ["Ba", "2d", "1/3", "2/3", 0.2854], ["Pd", "6i", 0.1899, 0.8101, 0.6252], ["Sb", "2d", "1/3", "2/3", 0.8739], ["As", "1b", 0, 0, 0.5]], "relaxed_in": "r²SCAN+rVV10", "before_relaxation": {"source": "a calculated one from the Alexandria database", "space_group": "P-3m1", "cell": {"a": 6.64, "c": 8.433}, "sites": [["Ba", "1a", 0, 0, 0], ["Ba", "2d", "1/3", "2/3", 0.285], ["Pd", "6i", 0.1892, 0.8108, 0.6268], ["Sb", "2d", "1/3", "2/3", 0.873], ["As", "1b", 0, 0, 0.5]]}}, "notes_on_the_results": {"notes": ["The formation energy is relative to bcc Ba, fcc Pd (ferromagnetic in r²SCAN+rVV10, unlike the real metal; the moments lower that metal by about 10 meV per Pd atom), rhombohedral Sb and grey As.", "No lower state came from starting with parallel spins."], "on_the_method": {"known_error": "On compounds with a large volume per atom in our tests, it missed measured formation enthalpies by 0.06 eV per atom and volumes by 1.7% on average. Its competing phases and elements may have used any of our builds. Put on one zero, their energies agreed within 0.13 meV per atom in nine of ten, but about one magnetic run in fifty ended in another state."}}, "run_times": {"relaxation_and_ground_state": ["The learned potential PET-MAD, first guess at the structure, which DFT may not use (12 atoms): 16 s on 4 vCPUs (AMD EPYC).", "r²SCAN+rVV10 single point, 2 runs (12 atoms): 19 s (36 k-points, spin-polarised) and 25 s (144 k-points, light settings) on 4 vCPUs (Intel Xeon).", "r²SCAN+rVV10 single point, 3 runs (12 atoms): from 7 s (144 k-points, spin-polarised, light settings) to 23 s (288 k-points) on 16 vCPUs, summing to 45 s.", "r²SCAN+rVV10 relaxation (12 atoms, 144 k-points, 5 steps): 14 s on 16 vCPUs (Intel Xeon).", "r²SCAN+rVV10 single point with band energies (12 atoms, 144 k-points, bands at 104 k-points): 11 s on 16 vCPUs (AMD EPYC).", "r²SCAN+rVV10 single point with density of states (12 atoms, 72 k-points, 576-point k-mesh for the density of states): 20 s on 16 vCPUs (Intel Xeon).", "r²SCAN+rVV10+SOC single point with density of states (12 atoms, 72 k-points, 576-point k-mesh for the density of states): 19 s on 16 vCPUs (AMD EPYC).", "Together these used 33 vCPU-minutes."]}}